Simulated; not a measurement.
{"formula": "CaPt2SnSb", "space_group": "P2_1/m", "property": "optical response and colour of a metal", "method": {"name": "r²SCAN", "program": "dft", "known_error": "In our tests on 21 metals, its reflectance near 633 nm missed the measured one by 4 percentage points in the median, but by 19 to 28 in copper, TiN and AuAl₂, and in an earlier test by 38 in VN."}, "notes": ["The spectrum is that of independent particles, without local fields or spin–orbit coupling. The free electrons' damping isn't calculated, but taken as 0.1 eV. The transitions between bands are smeared by 0.1 eV, and their lifetimes, which would smooth peaks and dips, are left out.", "A reflectance is a flat surface's at normal incidence, and the colour is that of its mirror reflection in daylight. They and ε are means over polarisations. The film is free-standing and has that mean ε, and the sunlight is AM1.5G. The sphere is far smaller than the wavelength, and a value for a range is a mean over photon energy.", "The lowest plasmon is taken as the first energy at which ε₁ rises through zero with an ε₂ under 2, or under 5 if that zero is sharp. The strongest peak of energy loss can lie far higher. Over 8 eV ε₁ often grazes zero, so the plasmon can be many eV wide, and another zero could have counted. Its energy hasn't been tested against measurement."], "values": {"unscreened_plasma_energy_of_free_electrons_eV": 4.86, "least_unscreened_plasma_energy_over_polarisations_eV": 4.15, "polarisation_of_plasmon_and_onset": "in the direction in which the crystal conducts best", "lowest_plasmon_eV": 12.93, "interband_onset_eV": null, "reflectance_percent": {"450 nm": 38, "550 nm": 56, "633 nm": 59, "650 nm": 60}, "permittivity_at_633_nm": {"ε1": -5.5, "ε2": 14}, "interband_ε2": {"0.5 eV": 47, "0.75 eV": 31, "1 eV": 26, "1.25 eV": 22, "1.5 eV": 18, "2 eV": 13, "3 eV": 7.6, "5 eV": 7.0}, "plasmonic_quality_−ε1/ε2_at_633_nm": 0.4, "colour_CIELAB": {"L*": 79, "a*": -2, "b*": 18, "C*": 18}, "sunlight_absorbed_by_an_opaque_piece_percent": 40, "daylight_through_a_10_nm_film_percent": 37, "width_of_hyperbolic_range_eV": 0.0, "absorption_of_a_small_sphere_in_water_um2_per_um3": {"400 to 700 nm": 26, "700 to 1350 nm": 6.3}, "mean_interband_ε2_from_800_to_2500_nm": 27}, "structure": {"cell": {"a": 4.63, "b": 4.536, "c": 10.666, "beta": 93.24}, "sites": [["Ca", "2e", 0.2401, 0.25, 0.2405], ["Pt", "2e", 0.2695, 0.25, 0.6311], ["Pt", "2e", 0.81, 0.25, 0.0035], ["Sn", "2e", 0.7528, 0.25, 0.5026], ["Sb", "2e", 0.2941, 0.25, 0.875]], "relaxed_in": "r²SCAN", "starting_structure": "a calculated one from the Open Quantum Materials Database"}, "ground_state": {"method": "r²SCAN", "program": "dft", "energy_above_hull_meV_per_atom": 79, "magnetic_order": "none"}, "notes_on_the_results": {"notes": ["The free electrons' plasma energy is 4.86 eV (5.2 along b, 5.1 at 23° from a and 4.2 at 26° from c). The plasmon is given for light polarised in the direction in which the crystal conducts best. That polarisation's ε₁ first rises through zero at 2.84 eV, but with an ε₂ of 8.0 that is too damped to count as a plasmon. The lowest zero that is sharp, or has little loss, is the plasmon at 12.93 eV.", "For light polarised in the direction in which the crystal conducts best, the ε₂ of the transitions between bands is already over 1 at 0.3 eV, the lowest energy that is looked at, so no onset is given. A clear window, in which it stays under 1 just above the plasmon, is looked for only where the plasmon lies under 5 eV.", "At 633 nm, by axis, ε is −10 + 9.8i at 6° from c, −4.3 + 19i nearly perpendicular to the bc plane and −1.9 + 14i along b. Depending on the polarisation, the reflectance runs from 50 to 69%, a contrast of 19 points.", "The absorption of a small sphere of it in water has no strong, clear peak between 0.5 and 5 eV, but rises to 57 μm² per μm³ by 5 eV. The sphere's plasmon needs ε₁ near −3.5 and a small ε₂.", "From 3.32 eV to 6.10 eV, ε₁ is negative for one polarisation and positive for another, and that is the widest of several such stretches. But to count as hyperbolic it has to be larger in size than ε₂ in both, and no such range is 0.05 eV wide. Within that stretch it comes nearest at 5.16 eV, where ε is −0.86 + 6.9i at 26° from c and 1.1 + 6.5i at 29° from a."]}, "run_times": {"this_property": ["r²SCAN single point with independent-particle optics (10 atoms, 252 k-points, 126-point k-mesh for the optics, 172 bands, k·p interpolation between the k-points): 4.1 min on 4 vCPUs (Intel Xeon)."]}}